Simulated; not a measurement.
{"material": "amorphous Ge₄₀Ga₂₆Se₃₄", "nominal_atomic_percent": {"Ga": 26.0, "Ge": 40.0, "Se": 34.0}, "how_its_cells_were_made": "A learned potential (a NEP) cooled 6 melts of about 100 atoms (starting temperature 1200 K) at 0.7 K/ps, under 0.3 GPa, and another, PET-MAD, annealed them. VASP, in r²SCAN+rVV10 without spin, then relaxed each glass's atoms and volume at 0 K. The melts were cooled under a load, which was chosen to bring six trial glasses near their measured densities. So fast a quench leaves more disorder than a real glass has, and the composition may really crystallise or unmix.", "cell": "Number 2 of 6. One cell's values scatter about the glass's.", "atoms_in_the_cell": {"Ga": 26, "Ge": 40, "Se": 34}, "structure": {"method": "A learned potential's quench, last relaxed in r²SCAN+rVV10 by our DFT code.", "cubic_cell_side_angstrom": 13.494, "positions_angstrom": {"Ga": [[7.6, 12.94, 11.03], [8.87, 5.46, 8.34], [5.47, 13.28, 0.87], [2.76, 10.69, 0.79], [0.5, 3.99, 12.44], [5.92, 9.24, 2.48], [3.15, 4.71, 5.16], [11.28, 3.4, 1.43], [8.67, 12.68, 7.38], [4.1, 3.41, 9.56], [3.12, 1.42, 4.87], [13.44, 8.49, 12.62], [12.19, 2.19, 8.18], [9.71, 8.53, 10.29], [4.06, 0.27, 10.86], [11.44, 11.79, 11.92], [11.88, 0.22, 3.83], [10.8, 3.3, 5.39], [12.64, 10.01, 2.68], [8.71, 10.51, 0.12], [4.6, 5.66, 8.11], [1.66, 1.95, 2.81], [1.66, 7.62, 9.39], [12.35, 7.71, 7.61], [6.61, 1.95, 7.74], [7.68, 5.4, 11.78]], "Ge": [[2.63, 7.86, 2.96], [6.73, 4.34, 8.33], [9.96, 7.31, 4.68], [0.99, 3.22, 8.11], [9.87, 9.84, 4.52], [8.78, 7.39, 6.86], [4.45, 0.96, 8.43], [6.24, 7.08, 1.31], [2.5, 8.92, 7.53], [6.88, 11.01, 7.83], [6.54, 10.89, 10.27], [6.75, 8.81, 6.7], [1.05, 12.77, 7.9], [13.11, 0.36, 12.09], [10.29, 8.99, 7.93], [9.56, 3.05, 3.33], [3.28, 9.87, 12.05], [4.13, 7.65, 12.24], [2.91, 6.67, 0.73], [10.24, 7.27, 2.15], [10.5, 11.13, 6.63], [6.83, 12.96, 4.12], [7.8, 9.3, 11.62], [6.51, 7.41, 12.43], [2.3, 1.32, 7.19], [0.51, 6.25, 13.49], [4.17, 11.38, 10.47], [8.8, 1.29, 1.76], [8.27, 5.88, 1.82], [13.16, 6.03, 3.7], [10.22, 9.8, 2.06], [0.42, 8.31, 3.95], [4.79, 12.25, 7.28], [2.15, 0.76, 12.5], [12.9, 0.21, 9.55], [4.51, 7.78, 6.74], [13.05, 11.32, 6.4], [12.12, 5.73, 1.54], [0.45, 8.99, 6.29], [2.9, 11.17, 8.34]], "Se": [[7.88, 0.98, 5.84], [9.73, 6.02, 10.54], [2.03, 5.29, 7.21], [10.08, 3.33, 7.7], [1.65, 3.04, 10.48], [7.3, 9.8, 4.52], [9.35, 12.74, 12.8], [11.95, 2.62, 12.42], [4.35, 12.74, 4.92], [3.64, 10.03, 3.03], [13.07, 6.47, 9.51], [6.31, 1.33, 2.49], [0.35, 10.47, 0.65], [4.31, 6.8, 4.49], [12.59, 1.67, 5.7], [11.42, 11.83, 9.54], [9.77, 12.89, 3.21], [6.32, 10.99, 0.82], [8.47, 0.83, 9.24], [3.42, 6.25, 10.42], [0.04, 11.94, 4.06], [6.56, 3.61, 10.63], [1.49, 4.48, 3.45], [11.75, 5.76, 5.65], [12.9, 1.43, 2.02], [8.57, 4.18, 0.19], [4.83, 3.12, 5.06], [4.69, 5.22, 1.38], [5.98, 0.89, 12.29], [7.95, 4.77, 3.88], [2.28, 2.81, 0.32], [1.18, 9.58, 10.89], [3.02, 13.08, 1.11], [11.17, 9.24, 12.26]]}}, "density": {"method": "The volume that VASP's r²SCAN+rVV10 gave after the learned potential's quench.", "known_error": "It was about 4% under the measured density in 32 chalcogenide glasses and films.", "g_per_cm3": 5.0}, "thermal_conductivity": {"method": "Calculated by the harmonic theory of Allen and Feldman, in r²SCAN+rVV10 without spin, by our plane-wave PAW DFT code. That relaxed the cell's atoms again at its volume, to 0.003 eV/Å, and found its force constants by perturbation theory, at 420 eV and Γ. They were interpolated to 4×4×4 wavevectors, with the long-ranged forces of the Born charges. A mode's diffusivity sums its couplings to the others by the heat flux, and we gave that sum's delta function a Gaussian's standard deviation of 0.51 meV, which is four spacings of the lower half of the modes. The modes have Bose–Einstein statistics, and the structure is frozen at every temperature. Anharmonicity, the long free paths of sound waves, any electrons' heat and a film's interfaces are left out.", "known_error": "It usually reads low, and it failed its check on changes. For about 35 chalcogenide glasses and films at room temperature, it gave a median of about 0.75 of the measured value, and 0.6 to 1.15 for eight in ten. Most bulk selenides read about 0.7, as did Ge₂Sb₂Te₅, the best-measured film, while one laboratory's films and two Te-rich glasses mostly read high. It followed the changes among bulk Ge–Ga–Se glasses, but among like tellurides it did worse than assuming none. Other temperatures are unchecked, and many such glasses soften or crystallise below 600 K.", "at_300_k_w_per_m_k": 0.29, "along_x_y_and_z_at_300_k_w_per_m_k": [0.304, 0.272, 0.295], "by_temperature_w_per_m_k": {"100 K": 0.243, "150 K": 0.27, "200 K": 0.281, "250 K": 0.287, "300 K": 0.29, "400 K": 0.294, "500 K": 0.296, "600 K": 0.296}}, "dielectric_response": {"method": "Perturbation theory in r²SCAN+rVV10 by our DFT code, on one shifted k-point, with the ions' part from the harmonic modes at Γ. One soft mode can dominate that part in a cell.", "known_error": "These weren't checked against measurements, and defect levels in a quenched cell's gap can inflate them. In 99 chalcogenide cells the electronic constant was a median 6% above that of a method in VASP, and the static one 9%. In this cell, the program warned that the k-points may be too few for this response.", "electronic_dielectric_constant": 14.0, "static_dielectric_constant": 19.5, "mean_born_charges_e": {"Ga": 2.35, "Ge": 0.42, "Se": -2.29}}, "run_times": ["r²SCAN+rVV10 relaxation, perturbation theory with a field and Allen–Feldman sums in our DFT code (100 atoms): 3,023 s on 16 vCPUs (AMD EPYC)."]}